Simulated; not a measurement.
{"formula": "MnAl2O4", "space_group": "Fd-3m", "property": "relaxed structure and ground state", "method": {"name": "LAK", "program": "VASP 6.6.1", "in_general": "The crystal is relaxed with density functional theory in VASP, a plane-wave PAW code, using LAK, a meta-GGA functional, with spin. DFT starts from a learned potential's guess (PET-MAD or PET-OMat) where that lies near the starting structure, and from the starting structure too where the guess goes far. A few collinear magnetic orders are tried wherever a moment survives, and the relaxation keeps the starting symmetry unless such an order lowers it. All this is at 0 K, for perfectly ordered crystals, without zero-point energy, spin–orbit coupling, a Hubbard U or long-range dispersion forces. VASP gives the energies, forces and stresses, and our own optimiser moves the atoms and the cell, with the stress corrected for the finite cutoff."}, "values": {"volume_Å3_per_atom": 9.98, "density_g_per_cm3": 4.11, "formation_energy_eV_per_atom": -2.945, "band_gap_eV": 3.44, "least_direct_gap_eV": 3.44, "magnetic_order": "antiferromagnetic", "net_spin_moment_μB_per_formula_unit": 0.0, "largest_atomic_spin_moment_μB": 4.0}, "structure": {"origin_choice": 2, "cell": {"a": 8.236}, "sites": [["Mn", "8a", 0.125, 0.125, 0.125], ["Al", "16d", 0.5, 0.5, 0.5], ["O", "32e", 0.2666, 0.2666, 0.2666]], "relaxed_in": "LAK", "starting_structure": "a calculated one from the Materials Project", "before_relaxation": {"space_group": "Fd-3m", "origin_choice": 2, "cell": {"a": 8.187}, "sites": [["Mn", "8a", 0.125, 0.125, 0.125], ["Al", "16d", 0.5, 0.5, 0.5], ["O", "32e", 0.2664, 0.2664, 0.2664]]}}, "notes_on_the_results": {"notes": ["Relaxed MnAl₂O₄: space group Fd-3m, 14 atoms in the primitive cell, 9.98 Å³ per atom, 4.11 g/cm³", "Neighbours: Mn has 4 O at 2.02 Å [MnO₄ tetrahedron]. Al has 6 O at 1.93 Å [AlO₆ octahedron, angles 82 to 98°]. O has 3 Al at 1.93 Å and 1 Mn at 2.02 Å. The shortest Al–Al distance is 2.91 Å, Mn–Al 3.41 Å and Mn–Mn 3.57 Å.", "Formation energy: −2.945 eV per atom, from antiferromagnetic δ-Mn (space group Im-3m, not its usual form), fcc Al (space group Fm-3m) and O₂ molecules.", "Magnetism: antiferromagnetic, with no net moment. Spins are opposed in all of the Mn–Mn pairs at 3.57 Å. The spins form alternating (100) layers, 2.1 Å apart. The moments within atomic spheres, whose radii are about 0.4 of each atom's shortest bond and so grow with it, are Mn ±4.00, O ±0.06 μB.", "This is the lowest state found from five collinear starts. On the structure relaxed from parallel spins, rougher runs with fewer k-points give the states these energies in meV per Mn, by the share of Mn–Mn pairs that are opposed: this order (all at 3.57 Å), −32; 3/4 at 3.57 Å, −22; half at 3.57 Å, −12.1; 1/4 at 3.57 Å, −6.4; parallel, 0. With the full k-points, and relaxed only where that promised a gain, this state lies 32 meV per Mn below parallel spins. This order promised next to none, so its structure is the one to which the parallel start relaxed.", "Band gap (LAK): 3.44 eV, direct, at Γ."]}, "run_times": {"this_calculation": ["VASP, LAK single point, 9 runs (spin-polarised): from 60 s (14 atoms, 3×3×3 k-mesh, light settings) to 13 min (28 atoms, 32 k-points, light settings) on 4 vCPUs (AMD EPYC), summing to 46 min.", "The learned potential PET-OMat, finite-difference Hessian to precondition DFT's relaxation (14 atoms): 11 s on 4 vCPUs (AMD EPYC).", "VASP, LAK relaxation (14 atoms, 4×4×4 k-mesh, spin-polarised, 3 steps): 4.0 min on 16 vCPUs (Intel Xeon).", "VASP, LAK single point with band energies (14 atoms, 5×5×5 k-mesh, bands at 41 k-points, spin-polarised): 13 min on 4 vCPUs (AMD EPYC).", "Together these used 5.0 vCPU-hours."]}}